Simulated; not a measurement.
{"formula": "CaCu6Ga4", "space_group": "P-6m2", "property": "orbital make-up of the electronic states", "method": {"name": "r²SCAN, with Löwdin's projections of the states", "program": "our DFT code", "known_error": "In our tests on 61 crystals, our DFT code and VASP agreed within 0.05 eV on a centre and 1 point on a share nine times in ten, but another choice of orbitals often changes a share by 10 to 60% of itself, and typically moves a centre by 0.1 eV, or by 0.3 for an early metal's d and 0.7 for a metal's p."}, "notes": ["Our DFT code projects the states on free atoms' orbitals, made orthogonal by Löwdin's method, and our own script averages over energy, so counts and shares are approximate.", "A shell's centre is the mean energy of the middle 80% of its filled states, over all its element's atoms, and its marks are the means around their 10% and 90% points. Its count includes its share of the bonds, so a formally empty shell has one too.", "Energies are from the Fermi level, and states are counted down to −12 eV, or −17 for Ga 4s and Ga 4p. A shell may have gaps between its marks, so its centre is a mean and needn't be a level. Weight in a distant band can pull a mark far out, and the centre too.", "Densities of states are of both spins, and are converged to about 5%, except beside narrow peaks and in dips. Those at the Fermi level are averaged over about 0.1 eV, so beside a steep edge they take in its tail.", "The rest of the states lies in shells that aren't named, such as most elements' outer s, or in no orbital, as between the atoms. Most metals' empty p shells aren't projected on, so their neighbours' counts and shares take in part of that weight.", "The empty d shell of Ca is projected on for the shares, and not for the counts.", "The d shell of Ca is wide enough to take in part of the neighbours' states, so its weight at the Fermi level can be too high."], "structure": {"cell": {"a": 6.862, "c": 4.018}, "sites": [["Ca", "1a", 0, 0, 0], ["Cu", "3j", 0.5403, 0.4597, 0], ["Cu", "3k", 0.2104, 0.7896, 0.5], ["Ga", "1c", "1/3", "2/3", 0], ["Ga", "3k", 0.8033, 0.1967, 0.5]], "relaxed_in": "r²SCAN", "starting_structure": "a calculated one from the Alexandria database"}, "values": {"filled_shells": {"Cu 3d": {"electrons_per_atom": 9.7, "centre_eV": -3.38, "lower_mark_eV": -4.4, "upper_mark_eV": -2.5}, "Ga 4s": {"electrons_per_atom": 1.4, "centre_eV": -6.63, "lower_mark_eV": -9.7, "upper_mark_eV": -1.6}, "Ga 4p": {"electrons_per_atom": 2.7, "centre_eV": -3.3, "lower_mark_eV": -7.2, "upper_mark_eV": -0.5}}, "states_at_the_fermi_level_per_eV_per_atom": 0.34, "mean_states_per_eV_per_atom_in_ranges_from_the_fermi_level": {"−1.5 to 0 eV": 0.37, "−0.3 to 0 eV": 0.38, "0 to 0.3 eV": 0.32, "0 to 1.5 eV": 0.27}, "shares_at_the_fermi_level_percent": {"Ga 4p": 48, "Cu 3d": 18, "Ca 3d": 14, "Ga 4s": 6, "the rest": 14}, "states_at_the_fermi_level_per_eV_per_atom_of_its_element": {"Ca 3d": 0.5, "Cu 3d": 0.11, "Ga 4s": 0.057, "Ga 4p": 0.45}}, "ground_state": {"method": "r²SCAN", "program": "our DFT code", "energy_above_hull_meV_per_atom": 61, "magnetic_order": "none"}, "notes_on_the_results": {"notes": ["Within 1.5 eV of the Fermi level the density of states, per eV and atom and averaged over about 0.1 eV, is highest (0.40) at −1.05 eV. Within 1.5 eV of the Fermi level it is lowest (0.21) at +1.00 eV."]}, "run_times": {"this_property": ["Our DFT code, r²SCAN single point with density of states, 2 runs (11 atoms, 324 k-points, 1,936-point k-mesh for the density of states): 26 to 40 s each on 16 vCPUs.", "Of these, the runs added for the analysis of the shells (methods run: r²SCAN) used 6.9 vCPU-minutes.", "Of these, the runs added for the analysis of the Fermi level (methods run: r²SCAN) used 11 vCPU-minutes.", "A calculation may also rest on runs that weren't added for it."]}}